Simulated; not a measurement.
{"formula": "Sr3GaSb3", "space_group": "P2_1/c", "property": "Bader charges", "method": {"name": "r²SCAN+rVV10, with Bader's analysis of the density", "program": "our DFT code", "known_error": "In our tests on over 100 crystals, our DFT code's and VASP's mean charges of an element differed by 0.01 e in the median, and by about 0.3 e at most, in perchlorates, where our DFT code's match a calculation with all the electrons."}, "notes": ["Sites are numbered by element in the order of the structure's list, and are given only where an element's atoms differ by 0.05 e or more.", "A Bader charge is not an oxidation state: in a salt it's usually smaller, and in an alloy it also counts how the atoms share the space.", "Our own script averages the atoms' charges, and gives any maximum of the density on a bond between two like atoms of a non-metal or metalloid to those atoms.", "The values leave out spin–orbit coupling.", "The remaining notes are on the crystal's structure and ground state.", "Without spin–orbit coupling, a narrow gap in r²SCAN+rVV10 of a compound of Sb, Te, Hg or Tl can be too wide as well as too narrow.", "With spin–orbit coupling a gap in r²SCAN+rVV10 is usually too narrow, so it needn't be nearer the real one than the gap without."], "caution": "The crystal's structure or ground state is in some doubt; see the notes after the results.", "structure": {"cell": {"a": 11.739, "b": 14.505, "c": 13.486, "beta": 124.99}, "sites": [["Sr", "4e", 0.079, 0.0674, 0.1644], ["Sr", "4e", 0.1366, 0.7496, 0.6588], ["Sr", "4e", 0.139, 0.0711, 0.6817], ["Sr", "4e", 0.3517, 0.5756, 0.0242], ["Sr", "4e", 0.381, 0.5953, 0.5382], ["Sr", "4e", 0.4029, 0.2174, 0.5906], ["Ga", "4e", 0.1289, 0.2451, 0.3215], ["Ga", "4e", 0.3717, 0.0909, 0.1885], ["Sb", "4e", 0.1101, 0.7414, 0.8996], ["Sb", "4e", 0.1147, 0.0905, 0.426], ["Sb", "4e", 0.1547, 0.0994, 0.9492], ["Sb", "4e", 0.3513, 0.5673, 0.7747], ["Sb", "4e", 0.3659, 0.2377, 0.3197], ["Sb", "4e", 0.3913, 0.5931, 0.2959]], "relaxed_in": "r²SCAN+rVV10", "starting_structure": "a measured one from the Crystallography Open Database"}, "values": {"mean_charges_e": {"Sr": 1.42, "Ga": 0.08, "Sb": -1.44}, "charges_of_unlike_sites_e": {"Sb1": -1.53, "Sb2": -1.56, "Sb3": -1.23, "Sb4": -1.56, "Sb5": -1.24, "Sb6": -1.55}, "mean_basin_volumes_Å3": {"Sr": 21.4, "Ga": 19.2, "Sb": 50.6}}, "ground_state": {"method": "r²SCAN+rVV10", "program": "our DFT code", "energy_above_hull_meV_per_atom": 0, "magnetic_order": "none"}, "notes_on_the_results": {"notes": ["The remaining notes are on the crystal's structure and ground state.", "The ground state's band edges weren't searched for again with spin–orbit coupling, so its gap with that may be too wide."]}, "run_times": {"this_property": ["Our DFT code, r²SCAN+rVV10 single point with Bader charges (56 atoms, 24 k-points): 1.7 min on 16 vCPUs (AMD EPYC)."]}}